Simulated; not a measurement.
{"formula": "ThNiSn", "space_group": "F-43m", "property": "lattice thermal conductivity", "of": {"temperature_K": 300}, "method": {"name": "the phonons' Boltzmann equation with three-phonon, four-phonon and isotope scattering, and wave-like tunnelling between branches, on forces from r²SCAN", "program": "The DFT code, phono3py 4.13 and FourPhonon 1.3, with our own scripts for the force constants", "known_error": "In our test of r²SCAN near 300 K on 44 crystals that are bonded in three dimensions, it lay typically 13% above single crystals' measured values and 50% above polycrystals', and one in ten was off by a factor of 2."}, "notes": ["The conductivity is a mean over directions, for the perfect lattice as it is at 0 K, whether or not that survives to this temperature.", "The force constants were fitted to the forces in 78 randomly displaced supercells, with Born charges found by perturbation theory with r²SCAN.", "The strongest bonds set the cubic forces' share, which says little of a loosely held atom.", "The carriers' medians are weighted by the heat that each mode carries, and that of the free path needn't be the product of the other two. These medians follow whichever modes still carry the heat, so more scattering can raise them.", "Branches are counted from the lowest at each wavevector.", "The phonons' mesh has 4,913 wavevectors, and a listed mode's share of the heat is that of all its equivalent wavevectors together. The modes nearest Γ also stand for the longer waves that the mesh misses, so their shares, and those of the lowest frequencies, depend on the mesh.", "Tunnelling between branches is in the conductivity, and is left out of the shares of the heat and of the medians.", "The grains' walls are taken to scatter every phonon.", "Wavevectors q are in the reciprocal axes of the conventional cell.", "The vibrations are calculated without spin–orbit coupling, which can shift them with such heavy atoms.", "The remaining notes are on the crystal's structure and ground state.", "The ground state's two gaps alone don't show whether spin–orbit coupling has inverted the bands.", "In an intermetallic compound, boride, carbide or silicide of a transition metal, the gap in r²SCAN can be too wide as well as too narrow.", "With spin–orbit coupling a gap in r²SCAN is usually too narrow, unless the bands are inverted, so it needn't be nearer the real one than the gap without."], "caution": "The crystal's structure or ground state is in some doubt; see the notes after the results.", "structure": {"cell": {"a": 6.561}, "sites": [["Th", "4a", 0, 0, 0], ["Ni", "4c", 0.25, 0.25, 0.25], ["Sn", "4b", 0.5, 0.5, 0.5]], "relaxed_in": "r²SCAN", "starting_structure": "a measured one from the Crystallography Open Database"}, "values": {"conductivity_W_per_m_K": 6.6, "isotopically_pure_conductivity_W_per_m_K": 6.7, "conductivity_in_100_nm_grains_W_per_m_K": 4.7, "frequency_below_which_heat_is_carried_in_100_nm_grains_cm-1": {"50%": 71, "90%": 109}, "percent_of_heat_by_the_lowest_three_branches_in_100_nm_grains": 93, "lattice_thermal_diffusivity_mm2_per_s": 3.8, "isochoric_heat_capacity_MJ_per_m3_K": 1.71, "heat_carriers": {"median_free_path_nm": 29, "median_speed_km_per_s": 2.5, "median_lifetime_ps": 12, "percent_of_heat_capacity_that_carries_half_the_heat": 2.9}, "frequency_below_which_heat_is_carried_cm-1": {"50%": 63, "90%": 106}, "percent_of_heat_by_frequency_cm-1": {"0 to 20": 5, "20 to 40": 18, "40 to 60": 25, "60 to 80": 19, "80 to 100": 17, "100 to 120": 11, "120 to 140": 3, "over 140": 2}, "percent_of_heat_by_branch": {"1": 20, "2": 29, "3": 45, "4": 1, "5": 1, "6": 1, "7 to 9": 2}, "modes_that_carry_the_most_heat": [{"branch": 3, "at": "q = (3/17, 1/17, 1/17)", "equivalent_wavevectors": 24, "frequency_cm-1": 44, "speed_km_per_s": 4.4, "lifetime_ps": 38, "percent_of_heat": 4.2}, {"branch": 3, "at": "q = (2/17, 0, 0)", "equivalent_wavevectors": 6, "frequency_cm-1": 29, "speed_km_per_s": 4.7, "lifetime_ps": 60, "percent_of_heat": 2.5}, {"branch": 3, "at": "q = (2/17, 2/17, 0)", "equivalent_wavevectors": 12, "frequency_cm-1": 35, "speed_km_per_s": 4.1, "lifetime_ps": 44, "percent_of_heat": 2.3}, {"branch": 2, "at": "q = (5/17, 3/17, 1/17)", "equivalent_wavevectors": 48, "frequency_cm-1": 47, "speed_km_per_s": 3.0, "lifetime_ps": 22, "percent_of_heat": 1.9}, {"branch": 1, "at": "q = (1/17, 1/17, 1/17)", "equivalent_wavevectors": 8, "frequency_cm-1": 14, "speed_km_per_s": 2.7, "lifetime_ps": 91, "percent_of_heat": 1.8}, {"branch": 2, "at": "q = (1/17, 1/17, 1/17)", "equivalent_wavevectors": 8, "frequency_cm-1": 14, "speed_km_per_s": 2.7, "lifetime_ps": 91, "percent_of_heat": 1.8}, {"branch": 2, "at": "q = (3/17, 3/17, 1/17)", "equivalent_wavevectors": 24, "frequency_cm-1": 38, "speed_km_per_s": 2.8, "lifetime_ps": 44, "percent_of_heat": 1.8}, {"branch": 3, "at": "q = (1/17, 1/17, 1/17)", "equivalent_wavevectors": 8, "frequency_cm-1": 21, "speed_km_per_s": 4.0, "lifetime_ps": 36, "percent_of_heat": 1.5}], "heat_capacity_weighted_anharmonic_linewidth_percent_of_frequency": 1.2, "cubic_forces_at_classical_thermal_displacements_percent_of_harmonic": 14, "four_phonon_percent_of_heat_carrying_phonons_scattering": 7, "tunnelling_percent_of_conductivity": 2}, "ground_state": {"method": "r²SCAN", "program": "dft", "energy_above_hull_meV_per_atom": 0, "magnetic_order": "none"}, "notes_on_the_results": {"notes": ["The conductivity would be 9% higher without four-phonon scattering, and unchanged in the relaxation-time approximation.", "Our own correction for the longest sound waves, which phono3py's mesh samples poorly, gives 5% of the conductivity.", "By the fitted force constants, the lowest optical mode at Γ is 141 cm⁻¹, with 80% of its kinetic energy on Ni and 18% on Sn; and the lowest mode of the waves that double the cell, at X, is 66 cm⁻¹, moving the atoms mostly along the wavevector, with 62% of its kinetic energy on Th and 38% on Sn. A mode can be low because its atoms are heavy, so these shares needn't show which atom is held most loosely.", "A separate calculation of its harmonic spectrum, by frozen waves, found no imaginary mode at its own wavevectors.", "The remaining notes are on the crystal's structure and ground state.", "Learned potentials relaxed some other structures of this formula and put them higher, and DFT didn't calculate them, so one may still be lower."]}, "run_times": {"this_property": ["Drawing of randomly displaced supercells: 1 s on 4 vCPUs (Intel Xeon).", "r²SCAN single point, 53 runs: from 33 s (21 atoms, 54 k-points) to 20 min (30 atoms, 80 k-points) on 4 vCPUs, summing to 86 min.", "r²SCAN single point, 29 runs: from 9 s (24 atoms, 3×3×3 k-mesh) to 44 s (21 atoms, 72 k-points) on 16 vCPUs, summing to 11 min.", "r²SCAN DFPT permittivity and Born charges with their ground state (3 atoms, 8×8×8 k-mesh, 12×12×12 k-mesh for the density and further k-points of its own for the field's response): 47 s on 4 vCPUs (Intel Xeon 6975P-C).", "phono3py and FourPhonon, phonon Boltzmann transport with three-phonon scattering and randomly sampled four-phonon processes, after a fit of force constants to given forces (3 atoms, 4,913 three-phonon q-points): 98 s on 16 vCPUs (AMD EPYC).", "Together these used 9.1 vCPU-hours."]}}